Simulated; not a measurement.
{"conductor": "MoSi2 (C11b)", "grain_boundary": "asymmetric 59° boundary (-9 3 4)/(7 -1 -16)", "series": ["Asymmetric high-angle grain boundaries in MoSi2 (C11b)"], "method_of_the_energies": "Plane-wave PAW DFT in our DFT code, at 0 K, without vibrations or spin–orbit coupling. The periodic cell has 297 atoms, and two boundaries about 17 Å apart, which an inversion makes alike. r²SCAN relaxed its atoms (to 0.015 eV/Å, on a coarser mesh, and without the program's test for saddles) and its third vector. The energies are single points on a mesh of 16 k-points in the whole zone, in a single layer along the normal, with a Gaussian smearing of 0.15 eV extrapolated to none, and with the search for lower electronic states on. Those in PBEsol and RPBE are on r²SCAN's structures, scaled evenly to each method's own bulk volume. The plane waves fade out smoothly around 450 eV in r²SCAN, 450 eV in PBEsol and 450 eV in RPBE. The boundary's energy is the excess over the perfect crystal, strained as each grain is, on the same k-points in the plane, so that much of their error cancels.", "method_of_the_resistance": "Landauer transmission at zero bias between two semi-infinite perfect crystals, from plane-wave PAW DFT in our DFT code, in r²SCAN, PBEsol and LAK (the meta-GGA of Lebeda, Aschebrock and Kümmel), all on one structure. The junction's potential comes from a slab of 510 atoms, with about 20 Å or more of each crystal, k-points that span 38 Å or more, a Gaussian smearing of 0.1 eV and no search for lower electronic states. Each crystal's potential comes from a bulk run of its own. The plane waves fade out smoothly around 450 eV in r²SCAN, 300 eV in PBEsol and 570 eV in LAK. The conductance per area, G, is averaged over the electrons' energies at 300 K, with the atoms at rest, and is summed over 114 inequivalent k-points in r²SCAN, on a fixed mesh of 16×14. With G₁ and G₂ the perfect crystals' ballistic conductances, the specific resistance is 1/G − (1/G₁ + 1/G₂)/2, a formula that takes the arriving electrons' directions to be randomised. 1 fΩ m² is 10⁻¹⁵ Ω m². The junction is one boundary of the periodic cell, cut midway to the next on each side, and not relaxed again. The program's second, refined self-consistent run was left out.", "structure_found_by": "Learned potentials only proposed the structures. 4 independent searches, and one more from their best, made 9,250 trials on the learned PET-MAD-XS, many with annealing, that varied the grains' slide and the boundary's number of atoms, and exchanged unlike atoms, at the crystal's own composition. The learned PET-MAD ranked the best, and another learned potential annealed the lowest again. r²SCAN relaxed 23 candidates, and this is the lowest that ended soundly, as the relaxation's mesh ranked them. No larger repeat was tried, and the search kept the boundary to a layer about 10 Å thick.", "tests": "These tests began from our usual meshes, which have a single layer of k-points along the normal. We tested one randomly drawn high-angle boundary in each of nine conductors, in r²SCAN. Grains about 1.7 times as thick changed the energy by at most 3%. Outside MoSi2, they changed the resistance by 4% in Cu and by under 2% in the rest. In six, 18 Å of each crystal in place of 11, and a finer sum over k-points, each changed the resistance by under 1%. MoSi2's changed by 7% with a longer slab and by 2% with a finer sum. Searches twice as long, from other seeds, changed the energy by at most 1.9% for eight boundaries in elemental metals and eight in compounds, but two of their resistances by 5 and 9%. For one boundary each in CoAl, RhAl, IrAl, NiSi and NiSi2, 22 Å of each crystal in place of 15 changed the resistance by at most 0.4%, though a crystal's potential had strayed by up to 0.5 eV. On 15 ordered grain boundaries in 11 conductors, 25 Å of each crystal in the slab changed the resistance by at most 0.5%. As a second code, SIESTA with TBtrans repeated 21 of our smaller general boundaries and faults in PBEsol, on the same structures and by the same formula. Of those, 9 had guests, and all were drawn at random. Our DFT code's whole resistance differed from SIESTA's by a median 0.9%, and by at most 19%.", "lab_check": "We found no usable measurement of the resistance of a boundary or fault in such a compound. On elemental metals' clean boundaries this method missed its lab check, as in earlier studies, since real polycrystals resisted up to several times as much. These energies haven't been compared with measurements.", "geometry": {"chosen": "At random, from the boundaries with unlike planes on the two sides that fit a small periodic cell, are turned by over 15° and lie over 10° from a symmetric one. It stands for a general boundary, but isn't a draw from a real film's.", "lower grain": {"plane": "(-9 3 4)", "along_x": "[-1 -3 0]"}, "upper grain": {"plane": "(7 -1 -16)", "along_x": "[-3 -5 -1]"}, "disorientation_deg": 59, "that_smallest_equivalent_rotation's_axis_from_the_boundary's_normal_deg": 44, "largest_strain_of_either_grain_in_the_plane_percent": 0.1, "r²SCAN_lattice_constants_A": [3.202, 3.202, 7.818]}, "doubts": ["Some of these results are doubtful; see the notes after them."], "energy_J_m2": {"r²SCAN": 2.32, "PBEsol": 2.33, "RPBE": 2.1}, "resistance": {"r²SCAN": {"specific_resistance_fOhm_m2": 20.9, "conductance_per_fOhm_m2": 0.03469, "perfect_crystal's_ballistic_conductance_per_fOhm_m2": {"lower grain": 0.118, "upper grain": 0.137}, "percent_of_channels_reflected": {"lower grain": 70.5, "upper grain": 74.7}, "percent_that_must_reflect_for_want_of_a_channel_at_the_same_wavevector_of_this_cell": {"lower grain": 21.0, "upper grain": 32.0}, "change_in_the_resistance_on_every_other_k_point_percent": 2.5}, "PBEsol": {"specific_resistance_fOhm_m2": 17.8, "conductance_per_fOhm_m2": 0.04007, "perfect_crystal's_ballistic_conductance_per_fOhm_m2": {"lower grain": 0.129, "upper grain": 0.155}, "percent_of_channels_reflected": {"lower grain": 68.9, "upper grain": 74.1}, "percent_that_must_reflect_for_want_of_a_channel_at_the_same_wavevector_of_this_cell": {"lower grain": 15.0, "upper grain": 29.0}, "change_in_the_resistance_on_every_other_k_point_percent": -2.1}, "LAK": {"specific_resistance_fOhm_m2": 25.6, "conductance_per_fOhm_m2": 0.02901, "perfect_crystal's_ballistic_conductance_per_fOhm_m2": {"lower grain": 0.106, "upper grain": 0.121}, "percent_of_channels_reflected": {"lower grain": 72.6, "upper grain": 76.0}, "percent_that_must_reflect_for_want_of_a_channel_at_the_same_wavevector_of_this_cell": {"lower grain": 29.0, "upper grain": 38.0}, "change_in_the_resistance_on_every_other_k_point_percent": 6.2}}, "its_range_across_methods_as_percent_of_their_mean": 36.2, "resistivity_that_one_such_boundary_across_a_line_every_10_nm_would_add_uOhm_cm": {"r²SCAN": 209, "PBEsol": 178, "LAK": 256}, "resistance_over_that_of_a_wall_that_scatters_every_electron_at_random": {"r²SCAN": 2.7, "PBEsol": 2.5, "LAK": 2.9}, "copper_by_the_same_methods": {"of": "the mean of six asymmetric high-angle grain boundaries", "specific_resistance_fOhm_m2": {"r²SCAN": 0.185, "PBEsol": 0.184, "LAK": 0.19}, "this_one's_over_that": {"r²SCAN": 110, "PBEsol": 97, "LAK": 130}}, "another_form_of_this_boundary": {"about": "In r²SCAN, the highest form on which one of the searches ended, as the relaxation's mesh ranked them.", "energy_J_m2": 2.34, "specific_resistance_fOhm_m2": 35.1}, "the_boundary": {"about": "In r²SCAN, against the perfect crystal with as many atoms. An atom is disturbed if its dozen or so nearest neighbours lie, as a root mean square, over 0.26 Å from their places on either side, where one of the wrong element counts as missing.", "repeat's_area_A2": 120.6, "excess_volume_A3_per_A2": 0.32, "disturbed_atoms_per_nm2": 45.6, "thickness_of_their_layer_A": 7.6, "change_in_pairs_within_2.92_A_per_nm2": {"Si–Si": -4.1, "Si–Mo": -14.9, "Mo–Mo": 0.8}, "shortest_distances_A": {"Si–Si": {"here": 2.3, "in_the_bulk": 2.58}, "Si–Mo": {"here": 2.39, "in_the_bulk": 2.6}, "Mo–Mo": {"here": 2.88, "in_the_bulk": 3.2}}, "roomiest_hole's_distance_to_its_atoms_A": {"here": 2.21, "in_the_bulk": 1.73}}, "structure": {"repeat_in_the_plane_A": [[10.1225, 0.0, 0.0], [1.0032, 11.9116, 0.0]], "lower_crystal": {"fills_the_heights_below_A": -0.057, "vectors_A": [[10.1225, 0.0, 0.0], [1.0032, 11.9116, 0.0], [2.0276, -4.028, 0.3325]], "atoms_A": [["Mo", 0.0, 0.0, 0.0], ["Si", -0.002, 2.586, 0.446], ["Si", -0.004, 5.125, 0.884]]}, "atoms_between_A": [["Mo", 0.0, 0.0, 0.0], ["Si", 8.098, 6.614, 0.11], ["Si", 5.057, 1.27, 0.221], ["Mo", 3.029, 7.885, 0.325], ["Si", 10.118, 2.583, 0.457], ["Si", 8.097, 9.158, 0.547], ["Mo", 5.059, 3.854, 0.666], ["Si", 3.026, 10.47, 0.781], ["Si", 10.115, 5.122, 0.891], ["Mo", 8.093, 11.744, 0.993], ["Si", 5.062, 6.443, 1.097], ["Si", 2.018, 1.095, 1.228], ["Mo", 10.114, 7.714, 1.324], ["Si", 7.087, 2.414, 1.448], ["Si", 5.059, 8.987, 1.535], ["Mo", 2.018, 3.683, 1.671], ["Si", 10.114, 10.305, 1.787], ["Si", 7.079, 4.947, 1.892], ["Mo", 5.056, 11.572, 1.982], ["Si", 2.006, 6.268, 2.104], ["Si", 9.109, 0.929, 2.235], ["Mo", 7.084, 7.536, 2.319], ["Si", 4.047, 2.234, 2.441], ["Si", 2.002, 8.817, 2.541], ["Mo", 9.101, 3.509, 2.689], ["Si", 7.092, 10.134, 2.78], ["Si", 4.05, 4.777, 2.85], ["Mo", 2.021, 11.397, 3.003], ["Si", 9.091, 6.098, 3.097], ["Si", 6.099, 0.771, 3.203], ["Mo", 4.048, 7.364, 3.3], ["Si", 0.995, 2.06, 3.461], ["Si", 9.118, 8.646, 3.543], ["Mo", 6.059, 3.333, 3.674], ["Si", 4.064, 9.956, 3.752], ["Si", 0.972, 4.615, 3.89], ["Mo", 9.112, 11.241, 3.986], ["Si", 6.072, 5.924, 4.109], ["Si", 3.081, 0.54, 4.196], ["Mo", 0.98, 7.194, 4.3], ["Si", 6.083, 8.479, 4.497], ["Si", 8.063, 1.899, 4.514], ["Mo", 3.016, 3.16, 4.644], ["Si", 0.993, 9.801, 4.842], ["Mo", 6.122, 11.053, 4.911], ["Si", 8.081, 4.45, 4.919], ["Si", 3.031, 5.747, 5.016], ["Si", 10.114, 0.423, 5.257], ["Mo", 8.095, 7.016, 5.32], ["Si", 2.952, 8.314, 5.364], ["Si", 5.014, 1.695, 5.495], ["Mo", 10.096, 2.996, 5.723], ["Si", 8.145, 9.651, 5.746], ["Si", 5.069, 4.252, 5.838], ["Mo", 3.078, 10.871, 5.963], ["Si", 10.048, 5.611, 6.214], ["Si", 2.144, 1.453, 6.248], ["Mo", 5.04, 6.876, 6.255], ["Si", 7.079, 0.255, 6.278], ["Si", 5.226, 9.594, 6.602], ["Si", 10.166, 8.176, 6.623], ["Mo", 6.991, 2.859, 6.681], ["Si", 1.95, 4.173, 6.725], ["Mo", 10.112, 10.753, 6.926], ["Si", 6.962, 5.457, 7.14], ["Mo", 2.024, 6.632, 7.155], ["Si", 7.181, 8.07, 7.349], ["Si", 3.372, 8.725, 7.65], ["Si", 8.896, 1.365, 7.689], ["Si", 3.914, 5.153, 7.698], ["Mo", 3.772, 2.622, 7.747], ["Si", 8.912, 4.104, 7.97], ["Si", 3.527, 0.003, 8.05], ["Mo", 7.081, 10.576, 8.082], ["Si", 0.948, 2.386, 8.127], ["Si", 5.889, 1.19, 8.323], ["Si", 1.991, 11.144, 8.391], ["Mo", 9.121, 6.733, 8.479], ["Si", 9.14, 9.275, 8.745], ["Si", 5.319, 9.149, 9.02], ["Mo", 1.434, 8.722, 9.047], ["Mo", 4.284, 6.833, 9.37], ["Si", 6.759, 7.192, 9.457], ["Si", 1.556, 6.143, 9.52], ["Mo", 6.951, 4.758, 9.63], ["Si", 4.502, 4.165, 9.762], ["Si", 1.86, 3.518, 9.978], ["Mo", 9.5, 2.792, 10.022], ["Mo", 1.921, 0.975, 10.124], ["Si", 6.974, 2.299, 10.133], ["Si", 4.375, 1.616, 10.21], ["Si", 9.43, 0.345, 10.322], ["Si", 7.966, 11.495, 10.382], ["Si", 2.829, 10.316, 10.65], ["Mo", 5.359, 10.951, 10.672], ["Si", 10.337, 9.698, 10.938], ["Mo", 7.873, 8.977, 10.944], ["Si", 2.761, 7.797, 11.138], ["Si", 5.295, 8.357, 11.243], ["Si", 8.074, 6.359, 11.329], ["Mo", 10.45, 7.135, 11.399], ["Si", 5.414, 5.793, 11.499], ["Mo", 2.863, 5.161, 11.557], ["Si", 10.418, 4.565, 11.713], ["Si", 7.979, 3.882, 11.812], ["Mo", 5.408, 3.244, 11.969], ["Si", 2.896, 2.597, 12.079], ["Si", 0.353, 1.909, 12.168], ["Mo", 7.919, 1.294, 12.284], ["Si", 5.421, 0.665, 12.369], ["Si", 2.846, 0.024, 12.467], ["Mo", 1.337, 11.31, 12.621], ["Si", 8.909, 10.667, 12.743], ["Si", 6.393, 10.026, 12.822], ["Mo", 3.844, 9.386, 12.97], ["Si", 1.332, 8.737, 13.092], ["Si", 8.901, 8.08, 13.184], ["Mo", 6.405, 7.434, 13.297], ["Si", 3.856, 6.813, 13.408], ["Si", 1.322, 6.16, 13.492], ["Mo", 8.924, 5.507, 13.64], ["Si", 6.423, 4.877, 13.731], ["Si", 3.876, 4.221, 13.826], ["Mo", 1.353, 3.585, 13.93], ["Si", 8.942, 2.947, 14.058], ["Si", 6.41, 2.283, 14.155], ["Mo", 3.872, 1.663, 14.276], ["Si", 1.356, 1.019, 14.401], ["Si", 8.929, 0.364, 14.494], ["Mo", 7.404, 11.639, 14.617], ["Si", 4.878, 11.014, 14.732], ["Si", 2.326, 10.358, 14.83], ["Mo", 9.931, 9.721, 14.957], ["Si", 7.408, 9.077, 15.073], ["Si", 4.874, 8.42, 15.151], ["Mo", 2.35, 7.782, 15.289], ["Si", 9.947, 7.151, 15.404], ["Si", 7.408, 6.481, 15.502], ["Mo", 4.879, 5.855, 15.608], ["Si", 2.355, 5.224, 15.728], ["Si", 9.941, 4.559, 15.817], ["Mo", 7.414, 3.924, 15.946], ["Si", 4.892, 3.293, 16.06], ["Si", 2.353, 2.633, 16.149], ["Mo", 9.951, 1.999, 16.27], ["Si", 7.423, 1.364, 16.395], ["Si", 4.879, 0.704, 16.485], ["Mo", 2.356, 0.072, 16.612], ["Si", 10.957, 11.345, 16.734]], "upper_crystal": {"fills_the_heights_above_A": 16.774, "vectors_A": [[10.1225, 0.0, 0.0], [1.0032, 11.9116, 0.0], [2.5315, -1.929, 0.3322]], "atoms_A": [["Mo", 1.84, 2.675, 20.262], ["Si", 0.826, 1.042, 18.48], ["Si", -0.17, -0.563, 16.73]]}}, "notes_on_the_results": {"doubts": ["This conductor has so few channels that over a quarter find none across the boundary at the same wavevector of this repeat. A boundary with no short repeat may resist quite differently.", "In r²SCAN another form, within 0.02 J/m² of this one, resists 67% more.", "In r²SCAN, PBEsol and LAK: a crystal has few channels. "]}, "run_times": ["r²SCAN relaxation of the bulk, in our DFT code (3 atoms): 53 s on 16 vCPUs (AMD EPYC).", "r²SCAN relaxation of the two strained crystals, in our DFT code (3 atoms): 29 s on one H100.", "search for the boundary's low forms, on the learned potentials PET-MAD-XS and PET-MAD, 5 runs: 6,719 to 6,806 s each on 32 vCPUs (AMD EPYC, Intel Xeon).", "anneals by molecular dynamics, and relaxations with a learned potential, and not DFT, 3 runs (282 to 297 atoms): 586 to 650 s each on one shared H100.", "r²SCAN relaxation of a form of the boundary, in our DFT code, 23 runs (270 to 297 atoms): 216 to 1,573 s each on 16 vCPUs (AMD EPYC, AMD EPYC 9R45, Intel Xeon, Intel Xeon 6975P-C, Intel Xeon Platinum 8259CL).", "r²SCAN single points of the grains' perfect crystals, in our DFT code, 2 runs (3 atoms): 11 to 61 s each on 16 vCPUs (Intel Xeon, Intel Xeon 6975P-C).", "r²SCAN single point of the bicrystal, in our DFT code, 2 runs (297 atoms): 4,090 to 5,391 s each on 32 vCPUs (AMD EPYC 9755, Intel Xeon).", "PBEsol relaxation of the bulk, in our DFT code (3 atoms): 36 s on 16 vCPUs (AMD EPYC).", "PBEsol single point of the bicrystal, in our DFT code (297 atoms): 1,588 s on 32 vCPUs (AMD EPYC).", "PBEsol single points of the grains' perfect crystals, in our DFT code (3 atoms): 31 s on 16 vCPUs (AMD EPYC).", "RPBE relaxation of the bulk, in our DFT code (3 atoms): 35 s on 16 vCPUs (AMD EPYC).", "RPBE single point of the bicrystal, in our DFT code (297 atoms): 1,518 s on 32 vCPUs (Intel Xeon).", "RPBE single points of the grains' perfect crystals, in our DFT code (3 atoms): 39 s on 16 vCPUs (Intel Xeon).", "r²SCAN transmission in our DFT code, 2 runs (510 atoms): 466 to 491 s each on one H100.", "PBEsol transmission in our DFT code (510 atoms): 512 s on one H100.", "LAK transmission in our DFT code (510 atoms): 1,346 s on one H100."]}